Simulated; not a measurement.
{"formula": "YB2", "space_group": "P6/mmm", "property": "surface energy and work function", "of": {"face": "(0 0 0 1)", "termination": "half a plane of Y, with 2 B at 1.93 Å beneath it as cut"}, "method": {"name": "r²SCAN on a slab", "program": "dft", "known_error": "In our r²SCAN tests, work functions were 0.2 eV too low on average and up to 0.7 (37 faces of 16 crystals), and five elements' mean surface energies within 21% of measurement; compounds' are untested."}, "notes": ["The surface stress is rough: in our test on one face of a metal, it went from 0.8 to 1.9 N/m with the mesh and the thickness.", "The cut leaves half of one plane on each side, and a face that ends in a whole plane can have very different values.", "The cut breaks 63.7 Y–B (2.71 Å) and 21.2 Y–Y (3.30 Å) bonds per nm², for the two new faces together.", "The slab is bare and stoichiometric. A learned potential (PET-OMat) chose its cut and starting positions, from which r²SCAN relaxed it. A reconstruction may have been missed, and no other thickness was tried."], "structure": {"cell": {"a": 3.299, "c": 3.866}, "sites": [["Y", "1a", 0, 0, 0], ["B", "2d", "1/3", "2/3", 0.5]], "relaxed_in": "r²SCAN", "starting_structure": "a measured one from the Crystallography Open Database", "slab": {"atoms": 24, "thickness_A": 15.5, "surface_cell": {"a": 3.3, "b": 5.71, "gamma": 90.0}}}, "values": {"surface_energy_J_per_m2": 2.81, "work_function_eV": 3.14, "tensile_surface_stress_averaged_over_directions_N_per_m": 3.9, "outer_atoms_move_out_from_slab_middle_A": {"Y": -0.19}}, "ground_state": {"method": "r²SCAN", "program": "dft", "energy_above_hull_meV_per_atom": 0, "magnetic_order": "none"}, "run_times": {"this_property": ["The learned potential PET-OMat, first guess at the structure, which DFT may not use (3 atoms): 10 s on 4 vCPUs (AMD EPYC).", "The learned potential PET-OMat, screening and relaxations of candidate slabs, 3 runs (at most 112 atoms): from 20 s (1 face) to 78 s (12 faces) on 16 vCPUs (AMD EPYC), summing to 2.0 min.", "r²SCAN relaxation in a fixed cell, 4 runs (cell with vacuum): from 40 s (24 atoms, 77 k-points, 4 steps) to 87 s (30 atoms, 55 k-points, 5 steps) on 16 vCPUs, summing to 4.6 min.", "r²SCAN single point, 5 runs: from 5 s (6 atoms, 2,890 k-points) to 34 s (30 atoms, 119 k-points, cell with vacuum) on 16 vCPUs (AMD EPYC), summing to 1.9 min.", "r²SCAN single point, 3 runs: from 11 s (3 atoms, 5,474 k-points) to 32 s (3 atoms, 8,381 k-points) on 4 vCPUs (AMD EPYC), summing to 59 s.", "Together these used 2.4 vCPU-hours.", "These runs were for 4 cuts of its faces together."]}}